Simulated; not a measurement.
{"formula": "SnTe", "space_group": "Fm-3m", "property": "electron–phonon coupling and superconductivity", "method": {"name": "An attempt at harmonic phonons and their coupling to the electrons by linear response in r²SCAN, without spin–orbit coupling", "program": "dft", "known_error": "In our tests on 39 superconductors it gave 0.3 to 5.5 times the measured transition temperature, and typically 1.3 times, on 20 its λ was typically 1.5 times the value inferred from experiment, and a few metals that hardly superconduct, or don't, got transitions of up to 12 K."}, "notes": ["The run wasn't on the structure given, but on the one to which it relaxes again in r²SCAN without dispersion forces.", "The remaining notes are on the crystal's structure and ground state.", "The ground state's two gaps alone don't show whether spin–orbit coupling has inverted the bands."], "caution": "Some of these results are doubtful; see the notes after them.", "values": {"electron_phonon_coupling_lambda": null, "superconducting_temperature_K": null}, "structure": {"cell": {"a": 6.328}, "sites": [["Sn", "4a", 0, 0, 0], ["Te", "4b", 0.5, 0.5, 0.5]], "relaxed_in": "r²SCAN+rVV10", "starting_structure": "a measured one from the Crystallography Open Database"}, "ground_state": {"method": "r²SCAN+rVV10", "program": "dft", "energy_above_hull_meV_per_atom": 0, "magnetic_order": "none"}, "notes_on_the_results": {"notes": ["With spin–orbit coupling the ground state has a gap, so the real crystal may be no metal, though it's calculated as one here.", "No value is given. On its mesh of k-points, and without spin–orbit coupling, r²SCAN gives it a gap of about 0.1 eV, so the linear response wasn't started. The crystal may be a semiconductor, or a semimetal whose small pockets that mesh misses.", "The remaining notes are on the crystal's structure and ground state.", "The ground state's bands, in r²SCAN+rVV10, touch or overlap only slightly, and that functional can close a real gap."]}, "run_times": {"this_property": ["r²SCAN single point, 2 runs (2 atoms): 4 s (8×8×8 k-mesh) and 5 s (5×5×5 k-mesh) on 4 vCPUs (AMD EPYC).", "r²SCAN relaxation (2 atoms, 7×7×7 k-mesh, 4 steps): 6 s on 4 vCPUs (AMD EPYC).", "Together these used 60 vCPU-seconds."]}}